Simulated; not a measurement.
{"formula": "Zr3Ni4Bi4", "space_group": "I-42m", "property": "dielectric response", "method": {"name": "r²SCAN perturbation theory, at 0 K", "program": "dft", "known_error": "In our tests of r²SCAN on salts of Pb or Bi, without spin–orbit coupling, the static permittivity was typically 17% from the measured one and up to 68% (12 crystals), and the electronic permittivity was typically 26% too low where it was over 10 (6 crystals)."}, "notes": ["The indices and the reflectance, at normal incidence, hold well below the gap and above the vibrations, and the polarisability is by Clausius and Mossotti's relation. A single permittivity is a mean over directions, and the single index and the reflectance follow from the mean electronic permittivity. The principal indices are listed lowest first, and the birefringence is their spread.", "Tensors have x along a and y in the plane of a and b, and a Born tensor is that of the atom at its site's listed position, with a row for each direction of the field. An element's sites are numbered in the structure's order.", "The listed frequencies are harmonic, at Γ and transverse, with each degenerate set given once. Stability away from Γ wasn't calculated.", "The static permittivity is for a cell that keeps its shape, so it leaves out any part from a piezoelectric strain."], "caution": "Some of these results are doubtful; see the notes after them.", "structure": {"cell": {"a": 6.205, "c": 12.228}, "sites": [["Zr", "2a", 0, 0, 0], ["Zr", "4d", 0, 0.5, 0.25], ["Ni", "8i", 0.2345, 0.2345, 0.1301], ["Bi", "4c", 0, 0.5, 0], ["Bi", "4e", 0, 0, 0.2682]], "relaxed_in": "r²SCAN", "starting_structure": "a calculated one from the Open Quantum Materials Database"}, "values": {"static_permittivity": 24.5, "electronic_permittivity": 20.4, "ionic_permittivity": 4.18, "refractive_index": 4.51, "principal_refractive_indices": [4.469, 4.533, 4.533], "birefringence": 0.063, "reflectance_below_the_gap": 0.406, "electronic_polarisability_Å3_per_formula_unit": 48.7, "static_permittivity_tensor": [[24.8, 0, 0], [0, 24.8, 0], [0, 0, 24.0]], "electronic_permittivity_tensor": [[20.5, 0, 0], [0, 20.5, 0], [0, 0, 20.0]], "born_charges_e": [{"site": "Zr1", "mean": 2.68, "tensor": [[2.98, 0, 0], [0, 2.98, 0], [0, 0, 2.08]]}, {"site": "Zr2", "mean": 2.47, "tensor": [[2.38, 0.45, 0], [-0.45, 2.38, 0], [0, 0, 2.65]]}, {"site": "Ni", "mean": -3.05, "tensor": [[-3.07, 0.27, -0.01], [0.27, -3.07, -0.01], [-0.51, -0.51, -3.01]]}, {"site": "Bi1", "mean": 0.94, "tensor": [[1.44, 0, 0], [0, 0.66, 0], [0, 0, 0.73]]}, {"site": "Bi2", "mean": 1.34, "tensor": [[1.2, 0.07, 0], [0.07, 1.2, 0], [0, 0, 1.6]]}], "infrared_active_frequencies_cm-1": [73, 85, 86, 95, 156, 158, 160, 185, 191, 207, 208, 213, 219, 222], "permittivity_that_each_adds": [0.0, 0.0, 0.07, 0.0, 0.06, 0.06, 0.14, 0.09, 0.04, 0.74, 0.31, 0.1, 0.94, 1.62], "other_optical_frequencies_cm-1": [83, 117, 170, 192, 201, 206, 216], "highest_polar_longitudinal_frequency_cm-1": 239}, "ground_state": {"method": "r²SCAN", "program": "dft", "energy_above_hull_meV_per_atom": 0, "magnetic_order": "none"}, "notes_on_the_results": {"notes": ["The k-mesh may be coarse for the vibrations. It wasn't refined further, since a small error in their forces would change the static permittivity by under 4%.", "The least direct gap is only 1.08 eV in r²SCAN, whose gaps are usually too narrow, and spin–orbit coupling is left out, so the electronic permittivity and the figures that follow from it may be far off.", "Of the 4.18 that the ions add to the mean permittivity, 1.62 comes from the vibration at 222 cm⁻¹ (kinetic energy 58% Ni and 36% Zr), 0.94 from that at 219 cm⁻¹ (51% Ni and 44% Zr) and 0.74 from that at 207 cm⁻¹ (48% Zr, 40% Ni and 12% Bi). The lowest vibration that adds 0.1 or more is at 160 cm⁻¹ (51% Ni, 35% Zr and 14% Bi), and adds 0.14. The polar vibrations' mean frequency, weighted by what each adds and taken over inverse squares, is 210 cm⁻¹. That leaves out those under 156 cm⁻¹, which together add only 0.08.", "The lowest optical vibration's kinetic energy is 91% Bi, and the highest one's 58% Ni and 36% Zr.", "The remaining notes are on the crystal's structure and ground state.", "Spin–orbit coupling narrows the gap in r²SCAN little, if at all. In our tests on such compounds of Pb, Bi or Po, that gap was typically 20 to 30% narrower than HSE06's, which may itself be too wide."]}, "run_times": {"this_property": ["r²SCAN DFPT Γ-point phonons, permittivity and Born charges with their ground state (11 atoms, 5×5×5 k-mesh, further k-points of its own for the field's response): 2.0 min on 16 vCPUs (Intel Xeon)."]}}